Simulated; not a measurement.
{"defect": "a vacancy of O", "passivant": "F", "place": "0.5 Å into the amorphous SiO₂ from interface 2, the first interface of SiO₂ with HfO₂", "stack": "Al-doped HfO₂/SiO₂ on Si(001)", "series": ["the passivants of one O vacancy (at O267, a vacancy of O) in a stack of Al-doped HfO₂/SiO₂ on Si(001), by the passivant"], "model": "The clean cell has 290 atoms and is 10.9 × 10.9 Å in the plane. It repeats 16 Å of Si, 6 Å of amorphous SiO₂, 11 Å of amorphous HfO₂ and 5 Å of amorphous SiO₂, with no vacuum. The cell is a periodic stack of 16 Å of Si(001), at its own r²SCAN lattice in the plane, and 11 Å of amorphous HfO₂, of about 9.2 g/cm³, with 6 Å of amorphous SiO₂ between them on each side. Two Al atoms (1.7×10¹⁴ cm⁻²) lie at each interface of the SiO₂ with the HfO₂, as a dipole layer. The channel's two faces have 24 Si–O and 4 Si–H bonds, and 2 Si–Si between their own atoms. The film has just enough oxygen to close every shell. The learned potentials NEP89 and PET-MAD melted the film and cooled it over about 160 ps, with restraints that kept the faces' chosen bonds, the layers and a small dipole, and kept it from crystallising. It was chosen from several such quenches for a clean gap and a weak field in the channel, in r²SCAN. r²SCAN made and undid 24 defects in it, to let it settle, and relaxed its atoms and its period. A real interface has many local structures, and this is only one model.", "method": "Plane-wave PAW DFT in our DFT code, with waves that fade out about a cutoff of 510 eV and end at 561, the one k-point (¼, ¼, ¼) and 0.01 eV of Gaussian smearing. The meta-GGA r²SCAN and the screened hybrid HSE06 each relaxed all the atoms, at a fixed lattice. The learned potential PET-MAD, which knows no charge, relaxed 48 starts of the bare defect and 48 with the passivant, and proposed their forms. Rough neutral single points, and then the relaxed states' orbitals, suggested which charges could be stable with the Fermi level between about -1.6 and 2.7 eV on HSE06's scale below. No charge past ±4 was tried, nor past ±2 in a cell that differs from the clean one only by an O atom or an added H. r²SCAN relaxed the likeliest forms, and any that were built by rule, with the charge +2, +1 or 0 when bare and +1, 0 or −1 with the passivant. In each charge that the bare defect or the passivated one held, it also relaxed any new form among the lowest two that another learned potential found from those forms and 32 or more distortions. For the bare and the passivated defect that search had two rounds, whose starts and forms are counted together, repeats included. The second had more and other distortions, and handed up to twice as many forms to r²SCAN. HSE06 relaxed the lowest of them, and further starts. Each charge's lowest state was then solved again with a free spin and a search for lower electronic states. A charge counts only if it stays at the defect, and its periodic images are removed by this study's own solution of Komsa and Pasquarello's model for layered dielectrics. The single points are only of the charges that HSE06 holds. So small a cell can't show a shallow level. A layer's band edges are calculated apart, in the same functional on a k-mesh, and lined up by the potential at its inner atoms. They are the bulk material's, and lack a thin layer's confinement, though a monolayer's are those of the lone sheet. A crystal's have r²SCAN's shift from spin–orbit coupling, which nothing else has, and a glass's lie in the tails of its bands. No energy has vibrations or temperature.", "known_errors": "Against 10 measured activation energies of H₂'s reaction with dangling bonds and of the H's loss, with zero-point terms, HSE06 was 0.35 eV off on average (16% of their size). That missed our marks, but beat predicting no change between like cases. The others' mean misses were: HISS 0.36 eV (17%), r²SCAN 0.39 eV (18%). At the Si and Ge of a channel, its barriers counted from H₂ in the gas were on average 0.33 eV too low (21%), and its energies to free an H atom 0.48 eV too high (18%). Some of the measured barriers count from H₂ dissolved in the oxide, which could move that first error by 0.1 eV (6%) either way. Those are all in Si, SiGe, SiC or SiO₂, and no other material's, passivant's or step's energy was checked. r²SCAN's anharmonic X–H stretches were on average 2.6% from 12 measured ones, some of them on free surfaces. That failed our check, as it did no better between like cases than predicting no change. Against 10 measured levels of dangling bonds at Si and SiC under SiO₂, HSE06 was 0.58 eV off on average (28% of the gap). That failed our check, as it did no better between like cases than predicting no change. On Si its +1/0 levels were on average 0.31 eV too low (28%), and its 0/−1 levels 0.13 eV too high (12%). On SiC those of a C adatom over a second-layer C, which may not be the measured centre, were 2.01 eV too high (62%). Against 46 measured levels of main-group defects in bulk crystals, placed in the middle of such stacks' channels, HSE06 gave a value for 43, and was 0.13 eV off on average (7% of the gap). That missed our marks, but beat predicting no change between like cases. Against 24 measured levels of transition metals placed likewise, HSE06 was 0.18 eV off on average (13% of the gap). That passed our check. Against 9 measured levels in insulators, which are less surely assigned, HSE06 gave a value for 7, and was 0.54 eV off on average (8% of the insulator's calculated gap), mostly too low. That missed our marks, but beat predicting no change between like cases. Against 36 measured valence offsets at insulators, HSE06 was 0.73 eV off on average (36% of their size), mostly too low. That missed our marks, but beat predicting no change between like cases. HSE06's isotropic hyperfine couplings were a median of 22% from 9 measured ones. That missed our marks, but beat predicting no change between like cases. A 4×4 k-mesh moved r²SCAN's formation energies of seven defects by up to 0.03 eV (about 1%) in a stack on Si that is 12 Å wide, and a Si vacancy's by 0.18 eV (about 5%) in one of 11 Å. The search for forms had one round unless the method says two, and it can miss a lower one, above all in a glass. After one round, a harder search put some charge over 0.1 eV lower in r²SCAN in 18 of 70 random defects, by 0.55 eV on average (19% of those formation energies) and up to 1.3. After two, a third round did so in 8 of 50 others, by 0.47 eV on average (23% of those formation energies) and up to 1.0. A state with fewer than two unpaired electrons had our DFT code's light search for lower electronic states, and its standard one lowered none of 180 such states. In 139 defects, VASP's r²SCAN levels on the same structures differed by 0.02 eV on average (0.8% of the first layer's HSE06 gap). In 73 cases drawn at random, a wider search from another seed found a passivated form over 0.1 eV lower in r²SCAN for 21, by up to 3.44 eV (74% of its binding energy). In 69 cases, VASP's r²SCAN binding energy on the same structures differed by 0.03 eV on average (0.5%).", "notes": ["In HSE06's charge −1 the passivant has left the defect's own atoms, and bonds to Hf197 and Al198.", "The lone interstitial: In HSE06's charge −1 it brings the new bonds Si120–F291, Hf151–O281 and Hf192–F291.", "At a level outside the gap of Si, one of the two charges would in time give its carrier to those bands. It stays at the defect here, since this thin cell's gap is wider or its own atoms hold it.", "Bare: In HSE06 these atoms have left their sites in the clean stack, by up to 1.5 Å: in charge +2 and +1, O258. The energies and levels of such a charge include that rearrangement.", "Bare: In charge +1 the atoms ended in different forms in HSE06 and r²SCAN, so part of their difference is one of structure.", "Bare: In HSE06's charge +2 and +1 the stack has rebonded well beyond the defect, and an atom over 5 Å away has moved by over 1 Å. Its energy and levels include that rearrangement.", "Bare: The defect may have further levels in its own layer's wider gap, since a charge whose orbital lies in the bands of Si can't be kept on it here.", "With the passivant: In HSE06's charge +1 the stack has rebonded well beyond the defect, and an atom over 5 Å away has moved by over 1 Å. Its energy and levels include that rearrangement.", "With the passivant: The defect may have further levels in its own layer's wider gap, since a charge whose orbital lies in the bands of Si can't be kept on it here."], "conventions": "Edges, levels and orbitals count from each functional's own valence edge of Si, where that layer comes nearest to the bare defect, though a lone interstitial inside that layer counts from the edge at its own place. A built-in field makes that edge vary with depth, which moves any energy that changes the charge. A binding energy is what it takes to remove the passivant, and a reaction energy is negative where passivation gives energy off. An energy at an edge or at mid-gap has the Fermi level there in Si, and each defect in its lowest held charge. Atoms keep their numbers in the clean stack, added ones follow those, and z runs across the layers. Each near atom is at its periodic image nearest the defect, so a bond may cross the cell's edge. An IAO charge is an atom's charge in our DFT code's intrinsic atomic orbitals.", "band_edges_eV": {"HSE06": {"Si": {"valence": 0.0, "conduction": 1.13}, "amorphous SiO₂": {"valence": -3.63, "conduction": 3.84}, "amorphous HfO₂": {"valence": -3.37, "conduction": 2.18}}, "HISS": {"Si": {"valence": 0.0, "conduction": 1.41}, "amorphous SiO₂": {"valence": -4.13, "conduction": 4.41}, "amorphous HfO₂": {"valence": -3.79, "conduction": 2.56}}, "TASK": {"Si": {"valence": 0.0, "conduction": 1.0}, "amorphous SiO₂": {"valence": -3.38, "conduction": 5.11}, "amorphous HfO₂": {"valence": -3.12, "conduction": 2.2}}, "r²SCAN": {"Si": {"valence": 0.0, "conduction": 0.76}, "amorphous SiO₂": {"valence": -3.08, "conduction": 3.28}, "amorphous HfO₂": {"valence": -2.79, "conduction": 1.66}}, "G₀W₀ from HSE06, in the bulk crystal, on HSE06's scale, with no like correction to the defect's levels": {"known_error": "G₀W₀'s edges aren't shown to be better than the hybrids'. It has no vertex terms or vibrations, its gap of Si is 1.41 eV, or 26% over the 1.12 measured at room temperature, and a start from r²SCAN made seven crystals' gaps 6 to 15% narrower.", "Si": {"valence": -0.55, "conduction": 0.86}}}, "binding_energy_eV": {"against a free F atom": {"with both in charge +1": {"HSE06": 6.91, "HISS": 7.08, "r²SCAN": 7.79}, "with both in charge 0": {"HSE06": 3.39, "HISS": 3.49, "r²SCAN": 3.69}, "at the valence edge": {"HSE06": 5.47, "HISS": 5.84, "r²SCAN": 5.6}, "at mid-gap": {"HSE06": 5.15, "HISS": 5.2, "r²SCAN": 5.46}, "at the conduction edge": {"HSE06": 5.72, "HISS": 5.9, "r²SCAN": 5.84}}, "against interstitial F, as found at one place 1.5 Å into the amorphous SiO₂": {"at mid-gap, where HSE06 gives that the charge −1": {"HSE06": 1.06, "r²SCAN": 1.05}, "at the conduction edge, where HSE06 gives that the charge −1": {"HSE06": 1.06, "r²SCAN": 1.05}}}, "reaction_energy_at_mid-gap_eV": {"exchanging atoms with F₂ molecules": {"HSE06": -4.38, "HISS": -4.55, "r²SCAN": -4.61}, "from HF, giving off 1/2 H₂": {"HSE06": -1.47, "HISS": -1.51, "r²SCAN": -1.79}}, "effect on the gap of Si": {"bare, it is neutral across the gap; with the passivant, it has a deep level in the gap": ["HSE06", "HISS", "TASK", "r²SCAN"]}, "lowest_held_charges_as_the_Fermi_level_rises_through_that_gap": {"bare": {"HSE06": ["0"], "HISS": ["0"], "TASK": ["0"], "r²SCAN": ["0"]}, "passivated": {"HSE06": ["+1", "−1"], "HISS": ["+1", "−1"], "TASK": ["+1", "−1"], "r²SCAN": ["+1", "−1"]}}, "charge_transition_levels_eV": {"bare": {"+1/0, which are never the lowest together in HSE06": {"r²SCAN": -2.2}}, "passivated": {"+1/−1": {"HSE06": 0.44, "TASK": 0.13, "r²SCAN": 0.26}, "0/−1, which are never the lowest together in HSE06": {"HSE06": -1.21, "HISS": -1.0, "TASK": -1.49, "r²SCAN": -1.39}}}, "agreement_of_the_functionals": {"spread_of_the_binding_energy_at_mid-gap": "0.31 eV, or 6% of HSE06's binding energy", "all_give_the_reaction_with_the_elements_one_sign": true}, "bare_at_mid-gap_in_HSE06": [{"charge": "0", "net_spin_moment_mu_B": 0, "atoms": [{"atom": "Si211", "bonds_angstrom": {"O167": 1.634, "O152": 1.642, "O284": 1.681, "Si120": 2.399}, "bond_angles_degrees": [105.1, 105.6, 109.1, 110.2, 112.7, 113.9], "iao_charge": 1.35, "iao_charge_in_the_clean_stack": 1.82}, {"atom": "Si120", "bonds_angstrom": {"O254": 1.599, "O134": 1.65, "O281": 1.661, "Si211": 2.399}, "bond_angles_degrees": [103.6, 107.3, 109.6, 110.4, 111.9, 113.6], "iao_charge": 1.38, "iao_charge_in_the_clean_stack": 1.8}, {"atom": "O124", "bonds_angstrom": {"Hf151": 2.046, "Hf197": 2.165, "Hf218": 2.204}, "bond_angles_degrees": [112.3, 117.9, 120.5], "iao_charge": -0.81, "iao_charge_in_the_clean_stack": -0.84}, {"atom": "Al198", "bonds_angstrom": {"O254": 1.702, "O139": 1.768, "O140": 1.768, "O174": 1.817}, "bond_angles_degrees": [99.2, 107.8, 108.8, 110.8, 113.0, 116.3], "iao_charge": 1.24, "iao_charge_in_the_clean_stack": 1.23}, {"atom": "Hf151", "bonds_angstrom": {"O225": 2.031, "O124": 2.046, "O119": 2.088, "O285": 2.093, "O175": 2.149, "O281": 2.508}, "iao_charge": 1.62, "iao_charge_in_the_clean_stack": 1.63}, {"atom": "O247", "bonds_angstrom": {"Hf218": 1.999, "Hf204": 2.086, "Hf238": 2.164}, "bond_angles_degrees": [104.0, 106.9, 148.5], "iao_charge": -0.75, "iao_charge_in_the_clean_stack": -0.8}, {"atom": "Hf213", "bonds_angstrom": {"O193": 1.916, "O170": 1.929, "O269": 1.939, "O174": 2.003}, "bond_angles_degrees": [87.3, 97.5, 104.2, 110.8, 117.4, 127.9], "iao_charge": 1.62, "iao_charge_in_the_clean_stack": 1.64}, {"atom": "O254", "bonds_angstrom": {"Si120": 1.599, "Al198": 1.702}, "bond_angles_degrees": [163.9], "iao_charge": -0.95, "iao_charge_in_the_clean_stack": -0.91}], "distances_across_the_defect_angstrom": {"Si211–Si120": 2.4}, "new_bonds_angstrom": {"Si120–Si211": 2.4, "O139–Hf173": 2.69, "Hf151–O281": 2.51, "O152–Hf188": 2.79}, "broken_bonds_angstrom": {"O124–Al198": 2.59, "Hf151–O247": 3.25, "Hf213–O254": 3.7}, "largest_move_of_a_host_atom_angstrom": {"within 5 Å": 1.3, "beyond": 0.52}, "localised_orbitals": [{"eV": -3.2, "spin": "both", "filling": 1.0, "largest_shares": {"Si211": 0.21, "Si120": 0.19, "O281": 0.1, "O254": 0.1}}], "included_correction_for_periodic_images_eV": -0.01}], "passivated_in_HSE06": [{"charge": "+1", "net_spin_moment_mu_B": 0, "atoms": [{"atom": "F291", "bonds_angstrom": {"Si120": 1.581}, "iao_charge": -0.54}, {"atom": "Si211", "bonds_angstrom": {"O152": 1.586, "O167": 1.61, "O284": 1.649, "O210": 1.719}, "bond_angles_degrees": [97.3, 103.4, 106.0, 107.2, 114.6, 125.5], "iao_charge": 1.78, "iao_charge_in_the_clean_stack": 1.82}, {"atom": "Si120", "bonds_angstrom": {"F291": 1.581, "O134": 1.604, "O281": 1.635, "O254": 1.637}, "bond_angles_degrees": [105.6, 107.5, 108.0, 108.9, 111.4, 114.9], "iao_charge": 1.85, "iao_charge_in_the_clean_stack": 1.8}, {"atom": "O124", "bonds_angstrom": {"Hf197": 2.08, "Hf151": 2.087, "Hf218": 2.161}, "bond_angles_degrees": [102.4, 120.6, 124.5], "iao_charge": -0.79, "iao_charge_in_the_clean_stack": -0.84}, {"atom": "Al198", "bonds_angstrom": {"O140": 1.75, "O174": 1.794, "O139": 1.796, "O254": 1.801}, "bond_angles_degrees": [87.7, 100.0, 106.7, 112.6, 118.0, 130.7], "iao_charge": 1.25, "iao_charge_in_the_clean_stack": 1.23}, {"atom": "O148", "bonds_angstrom": {"Al239": 1.724, "Hf268": 1.931}, "bond_angles_degrees": [142.2], "iao_charge": -0.84, "iao_charge_in_the_clean_stack": -0.9}, {"atom": "Hf270", "bonds_angstrom": {"O156": 1.886, "O262": 1.923, "O184": 2.018, "O195": 2.111, "O222": 2.252}, "iao_charge": 1.56, "iao_charge_in_the_clean_stack": 1.56}, {"atom": "Hf151", "bonds_angstrom": {"O225": 2.038, "O119": 2.045, "O124": 2.087, "O285": 2.096, "O175": 2.138, "O281": 2.407}, "iao_charge": 1.61, "iao_charge_in_the_clean_stack": 1.63}], "distances_across_the_defect_angstrom": {"Si211–Si120": 4.29}, "new_bonds_angstrom": {"Si120–F291": 1.58, "O139–Hf173": 2.3, "Hf151–O281": 2.41, "O152–Hf188": 2.38, "Hf173–O258": 2.19, "O190–Hf200": 2.42, "O210–Si211": 1.72, "O235–Al239": 1.94}, "broken_bonds_angstrom": {"O124–Al198": 2.86, "O148–Hf270": 3.39, "Hf151–O247": 3.2, "Hf155–O258": 3.98, "O195–Al239": 2.38}, "largest_move_of_a_host_atom_angstrom": {"within 5 Å": 1.26, "beyond": 1.57}, "included_correction_for_periodic_images_eV": -0.06}, {"charge": "0", "net_spin_moment_mu_B": 1, "atoms": [{"atom": "F291", "bonds_angstrom": {"Si120": 1.6}, "iao_charge": -0.52}, {"atom": "Si211", "bonds_angstrom": {"O152": 1.624, "O167": 1.645, "O284": 1.671}, "bond_angles_degrees": [105.6, 111.3, 111.7], "iao_charge": 1.36, "iao_charge_in_the_clean_stack": 1.82}, {"atom": "Si120", "bonds_angstrom": {"O281": 1.584, "O134": 1.595, "F291": 1.6, "O254": 1.643}, "bond_angles_degrees": [99.2, 105.1, 110.8, 110.9, 113.7, 116.1], "iao_charge": 1.85, "iao_charge_in_the_clean_stack": 1.8}, {"atom": "O124", "bonds_angstrom": {"Al198": 1.972, "Hf151": 2.06, "Hf197": 2.122}, "bond_angles_degrees": [96.7, 115.7, 147.3], "iao_charge_in_the_clean_stack": -0.84}, {"atom": "Hf218", "bonds_angstrom": {"O174": 1.972, "O243": 2.04, "O129": 2.068, "O247": 2.07, "O154": 2.077}, "iao_charge": 1.59, "iao_charge_in_the_clean_stack": 1.6}, {"atom": "Hf173", "bonds_angstrom": {"O152": 1.935, "O210": 1.936, "O193": 2.001, "O203": 2.247, "O131": 2.27, "O139": 2.467}, "iao_charge": 1.62, "iao_charge_in_the_clean_stack": 1.64}, {"atom": "O195", "bonds_angstrom": {"Si147": 1.661, "Al239": 1.78, "Hf270": 2.176}, "bond_angles_degrees": [97.9, 105.6, 124.7], "iao_charge": -0.9, "iao_charge_in_the_clean_stack": -0.9}], "distances_across_the_defect_angstrom": {"Si211–Si120": 3.46}, "new_bonds_angstrom": {"Si120–F291": 1.6, "O139–Hf173": 2.47}, "broken_bonds_angstrom": {"O124–Hf218": 2.85, "Hf173–O195": 3.14}, "largest_move_of_a_host_atom_angstrom": {"within 5 Å": 0.58, "beyond": 0.55}, "hirshfeld_spins": {"Si211": 0.61}, "hyperfine_couplings_MHz": [{"atom": "Si211", "isotope": "Si-29", "isotropic": -1269.6, "principal_values": [-1385.3, -1212.3, -1211.2]}, {"atom": "F291", "isotope": "F-19", "isotropic": 502.2, "principal_values": [427.4, 428.6, 650.6]}, {"atom": "O152", "isotope": "O-17", "isotropic": -101.6, "principal_values": [-123.8, -91.2, -89.8]}, {"atom": "O167", "isotope": "O-17", "isotropic": -82.5, "principal_values": [-95.2, -76.5, -75.7]}], "localised_orbitals": [{"eV": -0.71, "spin": "up", "filling": 1.0, "share_on_the_near_atoms": 0.9, "largest_shares": {"Si211": 0.53, "O152": 0.1, "F291": 0.09}}], "included_correction_for_periodic_images_eV": 0.0}, {"charge": "−1", "net_spin_moment_mu_B": 0, "atoms": [{"atom": "F291", "bonds_angstrom": {"Al198": 1.881, "Hf197": 2.169}, "bond_angles_degrees": [91.5], "iao_charge": -0.53}, {"atom": "Si211", "bonds_angstrom": {"O167": 1.651, "O152": 1.657, "O284": 1.685, "Si120": 2.497}, "bond_angles_degrees": [102.0, 102.6, 104.6, 105.9, 115.2, 124.8], "iao_charge": 1.34, "iao_charge_in_the_clean_stack": 1.82}, {"atom": "Si120", "bonds_angstrom": {"O281": 1.632, "O134": 1.646, "O254": 1.65, "Si211": 2.497}, "bond_angles_degrees": [100.8, 102.2, 103.8, 111.3, 114.4, 124.7], "iao_charge": 1.39, "iao_charge_in_the_clean_stack": 1.8}, {"atom": "Hf126", "bonds_angstrom": {"O231": 1.939, "O252": 1.971, "O184": 2.036, "O208": 2.114, "O190": 2.13}, "iao_charge": 1.59, "iao_charge_in_the_clean_stack": 1.6}, {"atom": "O246", "bonds_angstrom": {"Hf224": 1.964, "Hf268": 1.975}, "bond_angles_degrees": [125.9], "iao_charge": -0.75, "iao_charge_in_the_clean_stack": -0.78}, {"atom": "Hf151", "bonds_angstrom": {"O225": 1.995, "O119": 2.076, "O124": 2.08, "O285": 2.092, "O175": 2.138, "O281": 2.791}, "iao_charge": 1.62, "iao_charge_in_the_clean_stack": 1.63}, {"atom": "O247", "bonds_angstrom": {"Hf218": 2.046, "Hf204": 2.084, "Hf238": 2.128}, "bond_angles_degrees": [103.9, 106.7, 149.5], "iao_charge": -0.77, "iao_charge_in_the_clean_stack": -0.8}], "distances_across_the_defect_angstrom": {"Si211–Si120": 2.5}, "new_bonds_angstrom": {"Si120–Si211": 2.5, "Hf151–O281": 2.79, "O190–Hf273": 2.44, "Hf197–F291": 2.17, "Al198–F291": 1.88}, "broken_bonds_angstrom": {"Hf126–O246": 3.22, "Hf151–O247": 3.12}, "largest_move_of_a_host_atom_angstrom": {"within 5 Å": 0.37, "beyond": 0.48}, "localised_orbitals": [{"eV": -3.0, "spin": "both", "filling": 1.0, "share_on_the_near_atoms": 0.79, "largest_shares": {"Si211": 0.21, "Si120": 0.17, "O281": 0.14, "O167": 0.07}}], "included_correction_for_periodic_images_eV": -0.19, "near_atoms_angstrom": {"Si120": [1.38, 0.33, 0.01], "Si211": [-0.25, -1.55, -0.22], "F291": [-0.43, -0.08, 2.08], "O254": [1.21, 1.6, 1.05], "O284": [-1.92, -1.39, -0.08], "O134": [1.62, 1.09, -1.43], "O167": [-0.01, -2.05, -1.77], "O281": [2.69, -0.47, 0.57], "Al198": [-0.05, 1.74, 2.35], "O152": [0.06, -2.87, 0.73], "O139": [-1.09, 2.77, 1.31], "O259": [-3.12, 0.76, -1.87], "Si138": [2.13, 2.61, -1.74], "O215": [-1.85, -1.01, -3.3], "O124": [1.34, 3.7], "O140": [-1.28, 1.45, 3.73], "Si162": [-2.61, 3.16, 1.11], "Hf197": [-0.5, -0.44, 4.22], "O265": [-3.29, 2.84, -0.33], "O119": [1.84, -2.15, 3.39], "Hf151": [3.02, -0.44, 3.34], "Hf192": [4.22, -1.81, 0.28], "O285": [4.66, -1.03, 2.2], "O175": [4.33, 1.24, 3.22], "Hf218": [1.64, 2.63, 4.89], "O225": [3.53, -1.08, 5.17], "O247": [3.07, 1.48, 5.8], "O184": [-2.47, -4.18, 4.97], "Hf204": [4.86, 2.2, 5.0], "Hf238": [3.58, -0.07, 7.15], "Hf268": [4.7, 5.31, 4.01], "O208": [-3.73, -2.15, 7.2], "Hf126": [-2.76, -4.02, 6.98], "O231": [-1.33, -3.06, 7.87], "O190": [-1.27, -5.53, 6.96], "O246": [5.28, -4.96, 5.79], "Hf224": [4.73, 5.17, 7.51], "O252": [-3.95, -5.12, 8.11]}}], "higher_forms_with_the_passivant": {"charge +1": {"r²SCAN": [{"eV_higher": 0.65, "net_spin_moment_mu_B": 0, "new_bonds_angstrom": {"Si120–F291": 1.61, "O124–Hf218": 2.15, "O139–Hf173": 2.39, "O152–Hf188": 2.42, "O154–Hf197": 2.31, "Hf173–O258": 2.3, "O190–Hf200": 2.24, "Al198–O258": 1.82, "O210–Si211": 1.72, "O235–Al239": 1.93, "Hf261–O262": 2.53}, "broken_bonds_angstrom": {"O124–Al198": 3.29, "O148–Hf270": 3.31, "Hf155–O258": 3.94, "O195–Al239": 2.46, "Al198–O254": 3.64}}, {"eV_higher": 0.8, "net_spin_moment_mu_B": 0, "new_bonds_angstrom": {"Si120–F291": 1.78, "O124–Hf218": 2.22, "O139–Hf173": 2.48, "Hf151–O247": 2.56, "O154–Hf197": 2.44, "Si211–F291": 1.74}, "broken_bonds_angstrom": {"O124–Al198": 2.71, "Hf151–O281": 3.24, "Hf155–O258": 3.28}}, {"eV_higher": 0.9, "net_spin_moment_mu_B": 0, "new_bonds_angstrom": {"Si120–F291": 1.8, "O124–Hf218": 2.48, "Hf151–O247": 2.38, "Si211–F291": 1.74}, "broken_bonds_angstrom": {"Hf151–O281": 3.38}}, {"eV_higher": 0.97, "net_spin_moment_mu_B": 0, "new_bonds_angstrom": {"Si120–O170": 1.82, "O124–Hf218": 2.13, "O139–Hf173": 2.36, "O152–Hf188": 2.32, "O154–Hf197": 2.31, "Hf173–O258": 2.41, "O177–Hf192": 2.53, "O190–Hf200": 2.31, "Al198–O258": 2.11, "Si211–F291": 1.61, "O235–Al239": 1.93, "Hf261–O262": 2.49}, "broken_bonds_angstrom": {"O124–Al198": 3.11, "O148–Hf270": 3.39, "Hf155–O258": 3.93, "O195–Al239": 2.51}}, {"eV_higher": 1.08, "net_spin_moment_mu_B": 0, "new_bonds_angstrom": {"Si120–F291": 1.6, "O139–Hf173": 2.38, "Hf151–O247": 2.4, "Si211–O253": 1.8}, "broken_bonds_angstrom": {"Hf151–O281": 3.4, "Hf173–O195": 3.11}}]}, "charge 0": {"HSE06": [{"eV_higher": 0.12, "net_spin_moment_mu_B": 1, "new_bonds_angstrom": {"Si211–F291": 1.59}}], "r²SCAN": [{"eV_higher": 0.11, "net_spin_moment_mu_B": 1, "new_bonds_angstrom": {"Hf151–O247": 2.41, "Si211–F291": 1.59}, "broken_bonds_angstrom": {"Hf151–O281": 3.35}}, {"eV_higher": 0.38, "net_spin_moment_mu_B": 1, "new_bonds_angstrom": {"Si120–F291": 1.65, "O124–Hf218": 2.43, "Hf151–O247": 2.39, "O152–Hf188": 2.39}, "broken_bonds_angstrom": {"Hf126–O246": 2.99, "Hf151–O281": 3.33}}]}, "charge −1": {"r²SCAN": [{"eV_higher": 2.47, "net_spin_moment_mu_B": 0, "new_bonds_angstrom": {"Si120–F291": 1.6, "Hf151–O247": 2.43}, "broken_bonds_angstrom": {"Hf151–O281": 3.51}}]}}, "run_times": ["r²SCAN relaxation in our DFT code (290 atoms): 184 s on 16 vCPUs (AMD EPYC).", "search of the defect's forms with the learned potential PET-MAD, 6 runs (289 to 291 atoms): 354 to 507 s each on 16 vCPUs (AMD EPYC, Intel Xeon).", "r²SCAN single point with a search for lower states in our DFT code (290 atoms): 177 s on 32 vCPUs (AMD EPYC).", "r²SCAN rough single points on the proposed forms in our DFT code, 17 runs (289 to 291 atoms): 87 to 369 s each on 16 vCPUs (AMD EPYC 9755, Intel Xeon 6975P-C, Intel Xeon Platinum 8488C).", "r²SCAN relaxation in our DFT code, 49 runs (289 to 291 atoms): 16 to 52 s each on one H100.", "relaxations with a learned potential, and not DFT, 11 runs (289 to 291 atoms): 7 to 26 s each on one shared H100.", "r²SCAN single point with a search for lower states in our DFT code, 6 runs (289 to 291 atoms): 20 to 27 s each on one H100.", "HSE06 relaxation in our DFT code (290 atoms): 755 s on 32 vCPUs (AMD EPYC).", "HSE06 single point with a search for lower states in our DFT code (290 atoms): 77 s on one H200.", "HSE06 relaxation in our DFT code, 8 runs (289 to 291 atoms): 32 to 76 s each on one H100.", "HSE06 single point with a search for lower states in our DFT code, 7 runs (289 to 291 atoms): 67 to 91 s each on one H100.", "HISS single point with a search for lower states in our DFT code, 6 runs (289 to 290 atoms): 79 to 96 s each on one H100.", "HISS single point with a search for lower states in our DFT code (290 atoms): 97 s on one H200.", "TASK single point with a search for lower states in our DFT code, 6 runs (289 to 290 atoms): 20 to 22 s each on one H100.", "TASK single point with a search for lower states in our DFT code (290 atoms): 187 s on 32 vCPUs (AMD EPYC)."]}